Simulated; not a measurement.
{"material": "amorphous Mg₀.₆Lu₀.₄O₁.₀₃N₀.₁₁ on Ge", "family": "amorphous insulators on silicon, germanium and other cubic channels", "design": {"channel": "Ge", "host": "Mg", "guest": "Lu", "share": 0.4, "nitrogen": 0.1}, "what": "one periodic stack of amorphous Mg₀.₆Lu₀.₄O₁.₀₃N₀.₁₁ and Ge(001), with two interfaces", "formula": "Lu27Mg40Ge88N9O83", "method": "A stack is periodic, with two abrupt interfaces on Ge(001), and has no native oxide, interlayer, hydrogen or fixed charge. The insulator has just enough extra anions to take the electrons of the faces' cut bonds. The insulator was melted and quenched between the faces by the learned potential PET-MAD, with every mass set to 25 u, under restraints that keep the channel whole, its back bonds free of anions, the anions apart and the film unpolarised. Then r²SCAN relaxed it for up to about eight steps at one k-point, with the channel's inner planes held, and lined up the two sides by the potentials at their atoms. The insulator's edges are medians over 6 cells of the glass alone, which PET-MAD quenched and r²SCAN relaxed. They are from PBE0 with 1/ε∞ of exact exchange, in one snapshot of PET-MAD's zero-point and 300 K vibrations. The channel's edges are HSE06's at r²SCAN's lattice, with the valence edge raised as spin–orbit coupling raises r²SCAN's. The code is our DFT code, but for the channel's lattice and spin–orbit shift and the glass's ε∞, which are VASP's.", "check_against_measurements": {"summary": "This method failed its check, against internal photoemission from one group on 12 channels and photoemission from seven groups on silicon. Between channels, a change in the insulator's conduction edge over the channel's valence edge was 0.68 eV off (root mean square), where 0.5 was allowed and predicting no change gives 0.70. A change of insulator was 0.69 eV off for electrons, against 0.64, and 0.87 for holes, against 0.92. Without silica, both were about twice as far off as predicting no change. Against internal photoemission, the conduction edges of insulators other than silica lay 0.5 eV too low on silicon, on average, and 0.5 eV too high on germanium. Barriers for holes were 0.7 eV too high on average, and Al₂O₃'s and HfO₂'s on silicon 0.9 to 2.3 eV too high. Nine of the alloy channels weren't compared, SiGe among them. The channel's gap, which the barrier for electrons subtracts, is unchecked, as are the density, the permittivity and the bonds.", "properties": {}}, "caveats": ["The potential feels no long-range field, and it sets where the ions near the interface end up, and so the interface's dipole. Melting eight pairs again in r²SCAN moved their mean barriers by up to 0.7 eV, and the standard errors leave that out.", "A stack has a gap if r²SCAN gives it over 0.3 eV at its one k-point. The others are averaged in, and the mean is unsound if they are the majority.", "By our own rule, a cell is partly crystallised if its cations' strongest Bragg peak is over half a perfect crystal's. Glassy ones have 0.15 to 0.4 of it, and some lie between.", "The hybrid's gaps of these glasses can miss those of real films by about 2 eV either way. Silica's is 9.9 eV against a measured 8.9 (Afanas'ev and Stesmans, 2000)."], "this_stack": {"electron_barrier_ev": 2.166, "hole_barrier_ev": 1.771, "r2scan_gap_at_one_k_point_ev": 0.94}, "mean_of_all_stacks": {"electron_barrier_ev": 2.326, "hole_barrier_ev": 1.612, "percent_with_a_gap": 50.0}, "partly_crystallised": false, "strongest_bragg_peak_of_the_cations": 0.373, "mean_atom_of_the_channel_faces": {"bonds_to_insulator_anions": 1.812, "bonds_to_insulator_cations": 0.375, "bonds_along_the_face": 0.25, "share_with_under_four_bonds": 0.0}, "largest_force_left_ev_angstrom": 1.127, "quench_ps": 14.4, "structure_from_learned_potential": {"lattice_angstrom": [[11.361, 0.0, 0.0], [0.0, 11.361, 0.0], [0.0, 0.0, 32.001]], "sites_fractional": [["Ge", 0.0056, 0.0349, 0.444], ["Ge", 0.2243, 0.2541, 0.4397], ["Ge", 0.9357, 0.5397, 0.4597], ["Ge", 0.2941, 0.7939, 0.445], ["Ge", 0.45, 0.9601, 0.4423], ["Ge", 0.767, 0.2862, 0.4413], ["Ge", 0.497, 0.5355, 0.4502], ["Ge", 0.6951, 0.7389, 0.4497], ["Ge", 0.1006, 0.4031, 0.4025], ["Ge", 0.3669, 0.1267, 0.4013], ["Ge", 0.1226, 0.8786, 0.4055], ["Ge", 0.3701, 0.6355, 0.3982], ["Ge", 0.6078, 0.3865, 0.403], ["Ge", 0.8716, 0.1384, 0.3969], ["Ge", 0.6088, 0.8782, 0.399], ["Ge", 0.8513, 0.646, 0.4018], ["Ge", 0.007, 0.2579, 0.3546], ["Ge", 0.2455, 0.9993, 0.3562], ["Ge", 0.9992, 0.7513, 0.3588], ["Ge", 0.2466, 0.4986, 0.3565], ["Ge", 0.4988, 0.2487, 0.3572], ["Ge", 0.7469, 0.0006, 0.3569], ["Ge", 0.4999, 0.7489, 0.3532], ["Ge", 0.7449, 0.5017, 0.3573], ["Ge", 0.125, 0.125, 0.3106], ["Ge", 0.375, 0.375, 0.3106], ["Ge", 0.125, 0.625, 0.3106], ["Ge", 0.375, 0.875, 0.3106], ["Ge", 0.625, 0.125, 0.3106], ["Ge", 0.875, 0.375, 0.3106], ["Ge", 0.625, 0.625, 0.3106], ["Ge", 0.875, 0.875, 0.3106], ["Ge", 0.0, 0.0, 0.2663], ["Ge", 0.25, 0.25, 0.2663], ["Ge", 0.0, 0.5, 0.2663], ["Ge", 0.25, 0.75, 0.2663], ["Ge", 0.5, 0.0, 0.2663], ["Ge", 0.75, 0.25, 0.2663], ["Ge", 0.5, 0.5, 0.2663], ["Ge", 0.75, 0.75, 0.2663], ["Ge", 0.125, 0.375, 0.2219], ["Ge", 0.375, 0.125, 0.2219], ["Ge", 0.125, 0.875, 0.2219], ["Ge", 0.375, 0.625, 0.2219], ["Ge", 0.625, 0.375, 0.2219], ["Ge", 0.875, 0.125, 0.2219], ["Ge", 0.625, 0.875, 0.2219], ["Ge", 0.875, 0.625, 0.2219], ["Ge", 0.0, 0.25, 0.1775], ["Ge", 0.25, 0.0, 0.1775], ["Ge", 0.0, 0.75, 0.1775], ["Ge", 0.25, 0.5, 0.1775], ["Ge", 0.5, 0.25, 0.1775], ["Ge", 0.75, 0.0, 0.1775], ["Ge", 0.5, 0.75, 0.1775], ["Ge", 0.75, 0.5, 0.1775], ["Ge", 0.125, 0.125, 0.1331], ["Ge", 0.375, 0.375, 0.1331], ["Ge", 0.125, 0.625, 0.1331], ["Ge", 0.375, 0.875, 0.1331], ["Ge", 0.625, 0.125, 0.1331], ["Ge", 0.875, 0.375, 0.1331], ["Ge", 0.625, 0.625, 0.1331], ["Ge", 0.875, 0.875, 0.1331], ["Ge", 0.0114, 0.9898, 0.0898], ["Ge", 0.251, 0.2545, 0.0881], ["Ge", 0.9889, 0.5124, 0.0868], ["Ge", 0.2525, 0.7488, 0.0847], ["Ge", 0.4991, 0.9978, 0.0875], ["Ge", 0.7516, 0.2552, 0.0897], ["Ge", 0.5039, 0.4978, 0.0887], ["Ge", 0.7444, 0.7539, 0.0894], ["Ge", 0.1213, 0.3884, 0.0468], ["Ge", 0.3852, 0.1321, 0.0438], ["Ge", 0.1238, 0.8697, 0.0371], ["Ge", 0.3917, 0.6266, 0.042], ["Ge", 0.6385, 0.3881, 0.0428], ["Ge", 0.8842, 0.1233, 0.054], ["Ge", 0.625, 0.8726, 0.0422], ["Ge", 0.8638, 0.6464, 0.04], ["Ge", 0.0231, 0.229, 0.01], ["Ge", 0.2392, 0.0273, 0.9986], ["Ge", 0.9473, 0.8025, 0.9909], ["Ge", 0.2735, 0.4819, 0.0034], ["Ge", 0.5553, 0.2238, 0.0023], ["Ge", 0.7639, 0.0073, 0.0077], ["Ge", 0.5388, 0.7215, 0.9917], ["Ge", 0.7087, 0.5562, 0.994], ["Mg", 0.3628, 0.6458, 0.9072], ["Mg", 0.834, 0.3924, 0.6038], ["Mg", 0.7778, 0.6219, 0.7942], ["O", 0.5367, 0.3013, 0.7477], ["O", 0.7154, 0.5628, 0.8551], ["Mg", 0.027, 0.5908, 0.6568], ["O", 0.4043, 0.5016, 0.496], ["O", 0.4662, 0.477, 0.6749], ["O", 0.3624, 0.9346, 0.8676], ["Lu", 0.6359, 0.3923, 0.7944], ["O", 0.9505, 0.6173, 0.8225], ["Lu", 0.9784, 0.8516, 0.8134], ["Lu", 0.6795, 0.1853, 0.9207], ["Mg", 0.511, 0.9276, 0.7378], ["Mg", 0.7264, 0.9176, 0.7999], ["Lu", 0.9996, 0.4588, 0.7781], ["O", 0.8847, 0.7296, 0.6673], ["Lu", 0.8597, 0.157, 0.7613], ["Mg", 0.1217, 0.6172, 0.9323], ["O", 0.3805, 0.8484, 0.7758], ["Lu", 0.7716, 0.9106, 0.8994], ["O", 0.3796, 0.5755, 0.7473], ["Lu", 0.3899, 0.3378, 0.5421], ["O", 0.1231, 0.1366, 0.457], ["Lu", 0.0947, 0.3578, 0.5858], ["O", 0.5036, 0.5301, 0.9102], ["O", 0.323, 0.0419, 0.9494], ["O", 0.0343, 0.2336, 0.6435], ["O", 0.5759, 0.7347, 0.5576], ["Mg", 0.4518, 0.9537, 0.919], ["N", 0.58, 0.019, 0.7898], ["O", 0.4301, 0.4815, 0.585], ["O", 0.1848, 0.473, 0.6443], ["Lu", 0.2766, 0.7297, 0.7414], ["O", 0.7375, 0.7401, 0.9239], ["O", 0.615, 0.8111, 0.7151], ["N", 0.6088, 0.6233, 0.475], ["O", 0.7925, 0.2407, 0.7059], ["Mg", 0.6025, 0.8943, 0.5347], ["O", 0.2693, 0.9955, 0.5302], ["O", 0.2699, 0.2767, 0.4924], ["O", 0.7223, 0.2533, 0.4938], ["Mg", 0.8264, 0.4181, 0.7065], ["O", 0.7192, 0.0348, 0.5428], ["O", 0.6568, 0.8357, 0.8482], ["O", 0.8745, 0.3899, 0.4606], ["O", 0.0733, 0.1826, 0.8836], ["Lu", 0.8723, 0.1144, 0.6541], ["Mg", 0.4932, 0.8905, 0.8278], ["O", 0.7632, 0.5026, 0.9453], ["N", 0.8686, 0.9332, 0.9711], ["O", 0.2672, 0.5514, 0.9532], ["Lu", 0.6296, 0.1153, 0.5996], ["O", 0.145, 0.4352, 0.83], ["O", 0.9227, 0.9979, 0.5891], ["O", 0.9166, 0.8194, 0.8721], ["O", 0.6156, 0.5848, 0.7691], ["O", 0.8814, 0.0078, 0.7192], ["Mg", 0.961, 0.8349, 0.622], ["O", 0.4281, 0.4434, 0.814], ["O", 0.0763, 0.1743, 0.5597], ["Lu", 0.8801, 0.8888, 0.5351], ["Mg", 0.105, 0.0833, 0.6115], ["O", 0.2047, 0.6877, 0.8856], ["O", 0.9227, 0.3459, 0.5511], ["Lu", 0.1296, 0.3413, 0.6894], ["O", 0.0769, 0.5581, 0.4773], ["Mg", 0.2705, 0.4941, 0.792], ["Lu", 0.5983, 0.6872, 0.8848], ["O", 0.3723, 0.7572, 0.6792], ["Mg", 0.3468, 0.3871, 0.6354], ["Lu", 0.4946, 0.7896, 0.6164], ["N", 0.6666, 0.1169, 0.9847], ["O", 0.1938, 0.3934, 0.7509], ["O", 0.3089, 0.2892, 0.6836], ["O", 0.8603, 0.5768, 0.5077], ["O", 0.8443, 0.7354, 0.5785], ["N", 0.1148, 0.7322, 0.6167], ["Mg", 0.1618, 0.2487, 0.7827], ["Mg", 0.8962, 0.3978, 0.9324], ["O", 0.741, 0.8099, 0.4969], ["O", 0.9892, 0.7065, 0.9504], ["O", 0.1723, 0.5217, 0.5549], ["Mg", 0.6531, 0.4326, 0.893], ["Lu", 0.5291, 0.6386, 0.705], ["O", 0.9389, 0.2658, 0.9653], ["Mg", 0.3791, 0.0529, 0.5729], ["Lu", 0.7937, 0.8399, 0.7091], ["O", 0.0419, 0.7987, 0.5298], ["Mg", 0.4633, 0.1566, 0.7716], ["Mg", 0.9858, 0.1141, 0.9351], ["Mg", 0.2722, 0.2159, 0.9506], ["O", 0.8766, 0.0169, 0.813], ["O", 0.8412, 0.0891, 0.9025], ["N", 0.3084, 0.1632, 0.8099], ["Lu", 0.8965, 0.1996, 0.8515], ["O", 0.2835, 0.7267, 0.4956], ["Lu", 0.0018, 0.6246, 0.555], ["Mg", 0.786, 0.6319, 0.6284], ["Mg", 0.4525, 0.6216, 0.5441], ["O", 0.8103, 0.4555, 0.7684], ["N", 0.1274, 0.1347, 0.9804], ["O", 0.9578, 0.5136, 0.6085], ["Lu", 0.5986, 0.1856, 0.6949], ["O", 0.1997, 0.6648, 0.7977], ["O", 0.7963, 0.3206, 0.8915], ["O", 0.0221, 0.4928, 0.9058], ["Mg", 0.1102, 0.5975, 0.8455], ["Mg", 0.4724, 0.6051, 0.8008], ["Lu", 0.8903, 0.159, 0.5479], ["Mg", 0.0494, 0.9974, 0.7126], ["Mg", 0.6185, 0.129, 0.8367], ["Mg", 0.2731, 0.792, 0.8393], ["O", 0.4781, 0.7748, 0.9419], ["Lu", 0.2155, 0.8304, 0.5499], ["O", 0.4366, 0.7104, 0.8486], ["O", 0.7442, 0.2254, 0.8083], ["O", 0.1678, 0.8772, 0.7236], ["N", 0.4224, 0.0701, 0.718], ["O", 0.2987, 0.3048, 0.8994], ["O", 0.9426, 0.0292, 0.4939], ["O", 0.7929, 0.2169, 0.6038], ["Mg", 0.6096, 0.1288, 0.5081], ["O", 0.1543, 0.9342, 0.8198], ["N", 0.2731, 0.0131, 0.6233], ["Mg", 0.394, 0.399, 0.7233], ["O", 0.5409, 0.2891, 0.9509], ["O", 0.7085, 0.487, 0.5687], ["O", 0.5212, 0.9579, 0.5881], ["Mg", 0.7185, 0.6523, 0.5376], ["O", 0.5267, 0.9892, 0.4888], ["Mg", 0.7932, 0.4134, 0.5201], ["Mg", 0.241, 0.6012, 0.6055], ["Mg", 0.4156, 0.4001, 0.9335], ["O", 0.0377, 0.9685, 0.655], ["Mg", 0.3333, 0.1264, 0.668], ["Lu", 0.2287, 0.0652, 0.86], ["O", 0.8276, 0.7919, 0.773], ["Lu", 0.8743, 0.6429, 0.8923], ["O", 0.6105, 0.6555, 0.6422], ["O", 0.9941, 0.4763, 0.7088], ["O", 0.5993, 0.0352, 0.8942], ["O", 0.3349, 0.3469, 0.9864], ["Mg", 0.1804, 0.132, 0.5162], ["Lu", 0.2124, 0.8607, 0.6553], ["Lu", 0.5887, 0.4603, 0.6245], ["O", 0.9869, 0.2698, 0.7932], ["O", 0.4983, 0.187, 0.55], ["O", 0.3488, 0.7219, 0.5822], ["O", 0.692, 0.0489, 0.6594], ["Lu", 0.2668, 0.0129, 0.7608], ["O", 0.7583, 0.4661, 0.6547], ["O", 0.1285, 0.1291, 0.7379], ["Mg", 0.2307, 0.5556, 0.4989], ["Mg", 0.1348, 0.3553, 0.8827], ["Mg", 0.3953, 0.3036, 0.8468], ["O", 0.5483, 0.2587, 0.6381], ["O", 0.5687, 0.2874, 0.861], ["O", 0.2766, 0.2894, 0.5887]]}, "structure_after_r2scan": {"lattice_angstrom": [[11.361, 0.0, 0.0], [0.0, 11.361, 0.0], [0.0, 0.0, 32.001]], "sites_fractional": [["Ge", 0.0094, 0.0243, 0.4451], ["Ge", 0.2413, 0.2279, 0.4432], ["Ge", 0.9375, 0.5181, 0.4543], ["Ge", 0.297, 0.7856, 0.444], ["Ge", 0.4544, 0.9494, 0.4436], ["Ge", 0.762, 0.2698, 0.4405], ["Ge", 0.5038, 0.5211, 0.4488], ["Ge", 0.6988, 0.7241, 0.4484], ["Ge", 0.1379, 0.3845, 0.4051], ["Ge", 0.3763, 0.1137, 0.4003], ["Ge", 0.1233, 0.8715, 0.4062], ["Ge", 0.3801, 0.6321, 0.399], ["Ge", 0.6091, 0.3762, 0.4025], ["Ge", 0.8732, 0.1268, 0.3989], ["Ge", 0.6133, 0.8712, 0.4003], ["Ge", 0.8539, 0.6396, 0.4], ["Ge", 0.0028, 0.2578, 0.3575], ["Ge", 0.2436, 0.9949, 0.3562], ["Ge", 0.0, 0.7504, 0.3575], ["Ge", 0.2539, 0.5053, 0.3559], ["Ge", 0.4976, 0.2456, 0.3559], ["Ge", 0.7468, 0.9968, 0.3563], ["Ge", 0.5019, 0.7493, 0.3526], ["Ge", 0.7427, 0.4975, 0.3564], ["Ge", 0.125, 0.125, 0.3106], ["Ge", 0.375, 0.375, 0.3106], ["Ge", 0.125, 0.625, 0.3106], ["Ge", 0.375, 0.875, 0.3106], ["Ge", 0.625, 0.125, 0.3106], ["Ge", 0.875, 0.375, 0.3106], ["Ge", 0.625, 0.625, 0.3106], ["Ge", 0.875, 0.875, 0.3106], ["Ge", 0.0, 0.0, 0.2663], ["Ge", 0.25, 0.25, 0.2663], ["Ge", 0.0, 0.5, 0.2663], ["Ge", 0.25, 0.75, 0.2663], ["Ge", 0.5, 0.0, 0.2663], ["Ge", 0.75, 0.25, 0.2663], ["Ge", 0.5, 0.5, 0.2663], ["Ge", 0.75, 0.75, 0.2663], ["Ge", 0.125, 0.375, 0.2219], ["Ge", 0.375, 0.125, 0.2219], ["Ge", 0.125, 0.875, 0.2219], ["Ge", 0.375, 0.625, 0.2219], ["Ge", 0.625, 0.375, 0.2219], ["Ge", 0.875, 0.125, 0.2219], ["Ge", 0.625, 0.875, 0.2219], ["Ge", 0.875, 0.625, 0.2219], ["Ge", 0.0, 0.25, 0.1775], ["Ge", 0.25, 0.0, 0.1775], ["Ge", 0.0, 0.75, 0.1775], ["Ge", 0.25, 0.5, 0.1775], ["Ge", 0.5, 0.25, 0.1775], ["Ge", 0.75, 0.0, 0.1775], ["Ge", 0.5, 0.75, 0.1775], ["Ge", 0.75, 0.5, 0.1775], ["Ge", 0.125, 0.125, 0.1331], ["Ge", 0.375, 0.375, 0.1331], ["Ge", 0.125, 0.625, 0.1331], ["Ge", 0.375, 0.875, 0.1331], ["Ge", 0.625, 0.125, 0.1331], ["Ge", 0.875, 0.375, 0.1331], ["Ge", 0.625, 0.625, 0.1331], ["Ge", 0.875, 0.875, 0.1331], ["Ge", 0.0091, 0.9912, 0.089], ["Ge", 0.2535, 0.2514, 0.0873], ["Ge", 0.9901, 0.5117, 0.0867], ["Ge", 0.2505, 0.7483, 0.0847], ["Ge", 0.4991, 0.9985, 0.0864], ["Ge", 0.7522, 0.2546, 0.0892], ["Ge", 0.5043, 0.4972, 0.0885], ["Ge", 0.7438, 0.7547, 0.0892], ["Ge", 0.1187, 0.3826, 0.0461], ["Ge", 0.3871, 0.1312, 0.0401], ["Ge", 0.1206, 0.8678, 0.0358], ["Ge", 0.39, 0.6261, 0.042], ["Ge", 0.6376, 0.3855, 0.0417], ["Ge", 0.8791, 0.1203, 0.0513], ["Ge", 0.6258, 0.8737, 0.0404], ["Ge", 0.8648, 0.6478, 0.0399], ["Ge", 0.0217, 0.2234, 0.0084], ["Ge", 0.2379, 0.0213, 0.9966], ["Ge", 0.9456, 0.8031, 0.9886], ["Ge", 0.2744, 0.4768, 0.0051], ["Ge", 0.5591, 0.2251, 0.998], ["Ge", 0.7612, 0.0073, 0.0025], ["Ge", 0.537, 0.7191, 0.9917], ["Ge", 0.7081, 0.5578, 0.9965], ["Mg", 0.3601, 0.6403, 0.9085], ["Mg", 0.8364, 0.3697, 0.6051], ["Mg", 0.7768, 0.5978, 0.793], ["O", 0.5496, 0.2786, 0.7465], ["O", 0.711, 0.5562, 0.856], ["Mg", 0.0366, 0.5793, 0.6583], ["O", 0.4076, 0.4832, 0.494], ["O", 0.4824, 0.4654, 0.6724], ["O", 0.3572, 0.9111, 0.8654], ["Lu", 0.6433, 0.3618, 0.7966], ["O", 0.9486, 0.6014, 0.8223], ["Lu", 0.9701, 0.8148, 0.8093], ["Lu", 0.6613, 0.175, 0.9125], ["Mg", 0.4783, 0.8753, 0.7287], ["Mg", 0.7152, 0.8779, 0.7861], ["Lu", 0.9998, 0.4445, 0.7781], ["O", 0.9047, 0.7165, 0.6649], ["Lu", 0.8932, 0.119, 0.7636], ["Mg", 0.1186, 0.606, 0.9338], ["O", 0.3681, 0.8244, 0.7763], ["Lu", 0.772, 0.9075, 0.8885], ["O", 0.3835, 0.5529, 0.7456], ["Lu", 0.3979, 0.3196, 0.5447], ["O", 0.1301, 0.1219, 0.4596], ["Lu", 0.0968, 0.3414, 0.5864], ["O", 0.5, 0.5269, 0.9085], ["O", 0.3118, 0.0318, 0.9428], ["O", 0.0481, 0.225, 0.6459], ["O", 0.5821, 0.7098, 0.5577], ["Mg", 0.4486, 0.9396, 0.9163], ["N", 0.5515, 0.0151, 0.7722], ["O", 0.4326, 0.4721, 0.5847], ["O", 0.1938, 0.4672, 0.6438], ["Lu", 0.2709, 0.7004, 0.7422], ["O", 0.7312, 0.7457, 0.9179], ["O", 0.6221, 0.7913, 0.7265], ["N", 0.62, 0.6036, 0.4741], ["O", 0.8144, 0.207, 0.7086], ["Mg", 0.6101, 0.875, 0.5333], ["O", 0.2716, 0.9787, 0.5389], ["O", 0.2816, 0.2508, 0.4963], ["O", 0.7213, 0.2423, 0.4937], ["Mg", 0.8304, 0.3893, 0.7065], ["O", 0.7274, 0.0159, 0.5425], ["O", 0.6418, 0.8288, 0.8374], ["O", 0.8762, 0.3724, 0.4568], ["O", 0.0656, 0.1681, 0.8833], ["Lu", 0.8947, 0.0896, 0.655], ["Mg", 0.4768, 0.8658, 0.8233], ["O", 0.7649, 0.5076, 0.9467], ["N", 0.8708, 0.9348, 0.9661], ["O", 0.2681, 0.5428, 0.9535], ["Lu", 0.6446, 0.0792, 0.6071], ["O", 0.1443, 0.4121, 0.8319], ["O", 0.9142, 0.9709, 0.5919], ["O", 0.9174, 0.8037, 0.8694], ["O", 0.6136, 0.5531, 0.7697], ["O", 0.8918, 0.9748, 0.7175], ["Mg", 0.9794, 0.8298, 0.6228], ["O", 0.4215, 0.4059, 0.8097], ["O", 0.0844, 0.1536, 0.565], ["Lu", 0.8819, 0.8696, 0.5355], ["Mg", 0.1497, 0.0919, 0.6188], ["O", 0.2004, 0.6708, 0.8854], ["O", 0.927, 0.3221, 0.553], ["Lu", 0.1385, 0.3378, 0.6899], ["O", 0.0967, 0.4858, 0.4509], ["Mg", 0.2655, 0.4652, 0.7917], ["Lu", 0.5928, 0.6836, 0.8814], ["O", 0.3983, 0.7576, 0.6846], ["Mg", 0.3528, 0.3827, 0.6373], ["Lu", 0.5051, 0.7725, 0.6155], ["N", 0.6588, 0.1111, 0.9777], ["O", 0.1784, 0.3668, 0.7535], ["O", 0.3221, 0.2811, 0.6876], ["O", 0.893, 0.5536, 0.5057], ["O", 0.8464, 0.7134, 0.5763], ["N", 0.1263, 0.7238, 0.6124], ["Mg", 0.1515, 0.2302, 0.7897], ["Mg", 0.8895, 0.3926, 0.934], ["O", 0.7451, 0.7911, 0.4965], ["O", 0.9852, 0.7005, 0.9493], ["O", 0.1688, 0.5066, 0.5496], ["Mg", 0.6527, 0.4406, 0.902], ["Lu", 0.5429, 0.62, 0.7094], ["O", 0.936, 0.257, 0.9632], ["Mg", 0.395, 0.0357, 0.5767], ["Lu", 0.7914, 0.8232, 0.701], ["O", 0.044, 0.7779, 0.5261], ["Mg", 0.4364, 0.1724, 0.7734], ["Mg", 0.9727, 0.0991, 0.9357], ["Mg", 0.2728, 0.2104, 0.9523], ["O", 0.8531, 0.9735, 0.8081], ["O", 0.83, 0.0867, 0.8981], ["N", 0.2969, 0.1395, 0.8144], ["Lu", 0.8873, 0.2118, 0.8535], ["O", 0.2812, 0.7054, 0.493], ["Lu", 0.0055, 0.6154, 0.5593], ["Mg", 0.81, 0.6138, 0.6282], ["Mg", 0.4523, 0.6085, 0.5406], ["O", 0.8122, 0.4321, 0.7684], ["N", 0.1255, 0.129, 0.9791], ["O", 0.9612, 0.4984, 0.6107], ["Lu", 0.6336, 0.1315, 0.7089], ["O", 0.1906, 0.6357, 0.7964], ["O", 0.7821, 0.3237, 0.8911], ["O", 0.0195, 0.4813, 0.9061], ["Mg", 0.1058, 0.5723, 0.848], ["Mg", 0.4713, 0.5699, 0.8025], ["Lu", 0.8976, 0.1342, 0.5515], ["Mg", 0.0565, 0.9648, 0.7121], ["Mg", 0.6188, 0.0975, 0.8288], ["Mg", 0.2652, 0.7673, 0.8389], ["O", 0.4742, 0.7662, 0.9405], ["Lu", 0.2159, 0.8076, 0.5482], ["O", 0.429, 0.6887, 0.8454], ["O", 0.7502, 0.1918, 0.805], ["O", 0.178, 0.8542, 0.7217], ["N", 0.4322, 0.0427, 0.7299], ["O", 0.2969, 0.2992, 0.9016], ["O", 0.9526, 0.0147, 0.4962], ["O", 0.8001, 0.192, 0.6083], ["Mg", 0.6151, 0.1161, 0.5128], ["O", 0.1479, 0.9079, 0.8216], ["N", 0.309, 0.0093, 0.6331], ["Mg", 0.4247, 0.3852, 0.7223], ["O", 0.5458, 0.298, 0.9462], ["O", 0.7196, 0.4713, 0.5662], ["O", 0.5339, 0.9338, 0.5869], ["Mg", 0.7252, 0.633, 0.5354], ["O", 0.5262, 0.9792, 0.4914], ["Mg", 0.8074, 0.3933, 0.5189], ["Mg", 0.2466, 0.5855, 0.6014], ["Mg", 0.408, 0.403, 0.9346], ["O", 0.0642, 0.9651, 0.6531], ["Mg", 0.3883, 0.132, 0.6689], ["Lu", 0.218, 0.0394, 0.8662], ["O", 0.8315, 0.7571, 0.7658], ["Lu", 0.8703, 0.6361, 0.8933], ["O", 0.6334, 0.6545, 0.6457], ["O", 0.997, 0.463, 0.7078], ["O", 0.5923, 0.0154, 0.8865], ["O", 0.3381, 0.3424, 0.9875], ["Mg", 0.1831, 0.1106, 0.5196], ["Lu", 0.2321, 0.8498, 0.6549], ["Lu", 0.5997, 0.4803, 0.6212], ["O", 0.9826, 0.2594, 0.7969], ["O", 0.5088, 0.1728, 0.5572], ["O", 0.3559, 0.7095, 0.5818], ["O", 0.7164, 0.995, 0.6639], ["Lu", 0.2503, 0.9859, 0.7702], ["O", 0.759, 0.4444, 0.6544], ["O", 0.0999, 0.0909, 0.75], ["Mg", 0.2303, 0.5317, 0.493], ["Mg", 0.1319, 0.3379, 0.8855], ["Mg", 0.3893, 0.28, 0.85], ["O", 0.5476, 0.174, 0.6539], ["O", 0.5611, 0.2479, 0.8516], ["O", 0.2817, 0.2777, 0.5919]]}, "definitions": "The barrier for holes is the channel's valence edge less the insulator's, and that for electrons is the insulator's conduction edge less the channel's. By our own rule, the glass's valence edge passes over one filled level for every 20 anions, which in oxides usually puts it 0.2 to 0.7 eV under the highest, and with nitrogen can put it further. Its conduction edge passes over up to as many empty levels that are spread over fewer than ten atoms.", "run_times": ["r²SCAN and HSE06 on the channel's crystal in our DFT code (8 atoms): 44 s on 16 vCPUs (Intel Xeon).", "melt, quench and vibrations of the glass with PET-MAD, 6 runs (118 atoms): 1,874 to 3,359 s each on 4 vCPUs (AMD EPYC, Intel Xeon).", "r²SCAN relaxation of the glass in our DFT code, 6 runs (118 atoms): 185 to 870 s each on 16 vCPUs (AMD EPYC, Intel Xeon).", "levels of the glass in our DFT code, once with HSE06 and twice with dielectric-dependent PBE0, 6 runs (118 atoms): 615 to 1,138 s each on 16 vCPUs (AMD EPYC, Intel Xeon).", "melt and quench of the insulator on the channel with PET-MAD, 10 runs (247 atoms): 731 to 3,007 s each on 16 vCPUs (AMD EPYC, Intel Xeon).", "r²SCAN relaxation of the stack in our DFT code, 10 runs (247 atoms): 397 to 1,429 s each on 16 vCPUs (AMD EPYC, Intel Xeon)."]}